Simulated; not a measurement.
{"formula": "Y3Zr", "space_group": "P-6m2", "property": "magnetic moments under pressure", "method": {"name": "r²SCAN, from cells of slightly less and more volume with the shape and atoms relaxed, at 0 K", "program": "dft", "known_error": "In our tests of r²SCAN on three strongly magnetic metals, the net moment's fall with pressure was within 12% of the measured one in two of them, but three times too small in YFe₂, and in 29 crystals whose d ln m/d ln V was 1 or more, another meta-GGA found no magnetic order in half, and typically differed by a factor of two in the rest."}, "notes": ["The remaining notes are on the crystal's structure and ground state.", "r²SCAN can give a metal moments that are too large, or that the real one lacks, and can choose the wrong order."], "structure": {"cell": {"a": 3.55, "c": 11.203}, "sites": [["Y", "1a", 0, 0, 0], ["Y", "2h", "1/3", "2/3", 0.2667], ["Zr", "1b", 0, 0, 0.5]], "relaxed_in": "r²SCAN", "starting_structure": "a calculated one from the Alexandria database"}, "values": {"log_moment_slope_with_log_volume": 0.31, "hydrostatic_bulk_modulus_GPa": 49.8}, "ground_state": {"method": "r²SCAN", "program": "dft", "energy_above_hull_meV_per_atom": 78, "magnetic_order": "antiferromagnetic"}, "notes_on_the_results": {"notes": ["With 2% less and more volume (steps of 0.02 in ln V), and the shape and atoms relaxed, in the same magnetic order, the pressure changes by +1.02 and −0.97 GPa, which is a bulk modulus of 49.8 GPa. Each 1% of volume changes a by 0.32% and c by 0.36%.", "The integral of the spin density's size, which is 0.44 μB per atom, changes by −0.66% when squeezed and by +0.57% when stretched, so d ln m/d ln V is 0.31."]}, "run_times": {"this_property": ["r²SCAN relaxation in a fixed cell, 5 runs (8 atoms, 441 k-points, spin-polarised): from 15 s (1 step) to 43 s (2 steps) on 16 vCPUs (Intel Xeon), summing to 2.4 min."]}}